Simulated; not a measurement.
{"material": "an amorphous solid of 25.0% Ag, 25.0% Sb, 50.0% Te by atoms", "nominal_atomic_percent": {"Ag": 25.0, "Sb": 25.0, "Te": 50.0}, "how_its_cells_were_made": "The learned potential PET-MAD-S 1.6 cooled 6 melts of about 100 atoms (starting temperature 1000 to 1200 K) at 7.8 to 9.1 K/ps, under 1 GPa and with its pressure corrected to DFT's, to 45% of their starting temperature, and then to 300 K in a few ps. VASP, in r²SCAN+rVV10 without spin, then relaxed each glass's atoms and volume at 0 K. The melts were cooled under a load, which was chosen to bring six trial glasses near their measured densities. So fast a quench leaves more disorder than a real glass has, and the composition may really crystallise or unmix.", "cell": "Number 5 of 6. One cell's values scatter about the glass's.", "atoms_in_the_cell": {"Ag": 25, "Sb": 25, "Te": 50}, "structure": {"method": "A learned potential's quench, last relaxed in r²SCAN+rVV10 by our DFT code.", "cubic_cell_side_angstrom": 14.447, "positions_angstrom": {"Ag": [[4.04, 7.04, 3.12], [6.28, 6.65, 0.03], [5.81, 10.9, 2.62], [6.74, 9.02, 9.79], [3.07, 4.41, 6.4], [0.27, 3.83, 0.26], [12.8, 11.49, 2.48], [7.95, 2.01, 7.35], [2.37, 3.52, 3.78], [8.04, 2.35, 0.94], [11.73, 8.24, 9.03], [10.78, 0.75, 5.05], [13.47, 11.84, 10.3], [1.64, 8.53, 2.78], [13.22, 6.35, 14.03], [8.14, 13.78, 5.63], [13.03, 0.94, 9.23], [9.61, 7.13, 7.7], [1.11, 0.91, 2.94], [3.12, 12.18, 1.98], [7.02, 8.32, 2.23], [0.96, 2.73, 12.31], [12.71, 1.2, 2.99], [7.84, 13.09, 2.88], [6.36, 14.21, 12.4]], "Sb": [[0.66, 12.89, 12.68], [2.47, 11.07, 9.78], [10.11, 6.77, 11.58], [5.52, 3.22, 10.36], [13.0, 4.8, 5.88], [2.13, 7.29, 12.64], [10.68, 5.88, 2.4], [4.54, 11.04, 13.1], [9.88, 1.21, 11.17], [3.39, 8.2, 6.69], [10.32, 10.21, 3.72], [12.04, 0.45, 0.12], [10.89, 3.62, 4.3], [2.5, 11.99, 6.08], [9.67, 12.76, 7.94], [9.29, 10.64, 11.82], [4.98, 1.62, 3.95], [0.47, 2.91, 8.39], [6.74, 4.76, 4.34], [4.1, 0.5, 7.85], [9.15, 0.37, 13.84], [3.43, 3.55, 14.03], [12.84, 7.71, 5.47], [0.6, 5.87, 8.7], [13.34, 13.9, 6.15]], "Te": [[6.88, 11.8, 10.96], [0.34, 12.85, 3.94], [9.45, 4.35, 12.99], [8.9, 4.45, 6.14], [7.78, 8.08, 12.45], [3.66, 0.46, 1.72], [6.93, 6.59, 8.27], [4.16, 9.01, 10.87], [8.02, 4.71, 10.0], [11.86, 11.54, 6.66], [1.87, 6.49, 4.99], [3.49, 13.41, 11.65], [5.98, 2.41, 13.26], [11.98, 8.61, 13.05], [9.33, 9.8, 8.86], [4.4, 4.35, 2.1], [4.61, 8.75, 0.88], [1.81, 1.85, 6.11], [13.62, 9.14, 10.81], [10.86, 13.65, 2.83], [7.98, 5.08, 1.72], [13.31, 8.68, 2.83], [4.63, 11.39, 8.0], [0.79, 0.81, 14.33], [12.47, 12.11, 14.16], [8.74, 11.92, 0.15], [5.12, 13.64, 5.49], [1.82, 10.88, 14.3], [0.48, 13.44, 8.52], [1.04, 9.67, 7.48], [9.44, 9.08, 1.24], [7.77, 11.03, 4.75], [3.43, 10.26, 4.04], [4.5, 5.66, 12.48], [10.58, 1.22, 7.72], [5.36, 2.99, 7.16], [5.97, 13.01, 0.71], [3.46, 6.01, 8.69], [1.31, 6.42, 0.73], [7.8, 1.42, 3.61], [2.46, 2.01, 10.18], [10.82, 12.97, 10.6], [0.26, 5.38, 11.55], [6.66, 0.67, 9.59], [11.73, 5.42, 8.4], [6.33, 7.49, 4.84], [11.7, 4.1, 0.23], [14.18, 3.46, 2.93], [9.99, 7.65, 4.98], [12.56, 1.77, 11.85]]}}, "density": {"method": "The volume that VASP's r²SCAN+rVV10 gave after the learned potential's quench.", "known_error": "It was about 4% under the measured density in 32 chalcogenide glasses and films.", "g_per_cm3": 6.67}, "thermal_conductivity": {"method": "Calculated by the harmonic theory of Allen and Feldman, in r²SCAN+rVV10 without spin, by our plane-wave PAW DFT code. That relaxed the cell's atoms again at its volume, to 0.003 eV/Å, and found its force constants by perturbation theory, at 420 eV and Γ. They were interpolated to 4×4×4 wavevectors. The long-ranged forces of the Born charges are left out in this cell, where the filled and empty levels at that k-point, which may be a defect's, lie within 0.5 eV, and the levels there are smeared by 0.05 eV. A mode's diffusivity sums its couplings to the others by the heat flux, and we gave that sum's delta function a Gaussian's standard deviation of 0.28 meV, which is four spacings of the lower half of the modes. The modes have Bose–Einstein statistics, and the structure is frozen at every temperature. Anharmonicity, the long free paths of sound waves, any electrons' heat and a film's interfaces are left out.", "known_error": "It usually reads low, and it failed its check on changes. For about 35 chalcogenide glasses and films at room temperature, it gave a median of about 0.75 of the measured value, and 0.6 to 1.15 for eight in ten. Most bulk selenides read about 0.7, as did Ge₂Sb₂Te₅, the best-measured film, while one laboratory's films and two Te-rich glasses mostly read high. It followed the changes among bulk Ge–Ga–Se glasses, but among like tellurides it did worse than assuming none. Other temperatures are unchecked, and many such glasses soften or crystallise below 600 K.", "at_300_k_w_per_m_k": 0.177, "along_x_y_and_z_at_300_k_w_per_m_k": [0.169, 0.169, 0.194], "by_temperature_w_per_m_k": {"100 K": 0.165, "150 K": 0.172, "200 K": 0.175, "250 K": 0.176, "300 K": 0.177, "400 K": 0.178, "500 K": 0.178, "600 K": 0.178}}, "run_times": ["r²SCAN+rVV10 relaxation, perturbation theory and Allen–Feldman sums in our DFT code (100 atoms): 4,000 s on 16 vCPUs (AMD EPYC)."]}